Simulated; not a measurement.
{"formula": "LaY3Te4", "space_group": "Cmmm", "property": "Bader charges", "method": {"name": "r²SCAN+rVV10, with Bader's analysis of the density", "program": "our DFT code", "known_error": "In our tests on over 100 crystals, our DFT code's and VASP's mean charges of an element differed by 0.01 e in the median, and by about 0.3 e at most, in perchlorates, where our DFT code's match a calculation with all the electrons."}, "notes": ["A Bader charge is not an oxidation state: in a salt it's usually smaller, and in an alloy it also counts how the atoms share the space.", "Our own script averages the atoms' charges, and gives any maximum of the density on a bond between two like atoms of a non-metal or metalloid to those atoms.", "Electrons between the atoms, as in an electride, count as an atom's unless the density has a maximum there.", "The values leave out spin–orbit coupling."], "structure": {"cell": {"a": 8.824, "b": 12.443, "c": 4.387}, "sites": [["La", "2a", 0, 0, 0], ["Y", "2b", 0.5, 0, 0], ["Y", "4f", 0.25, 0.25, 0.5], ["Te", "4h", 0.2613, 0, 0.5], ["Te", "4i", 0, 0.2556, 0]], "relaxed_in": "r²SCAN+rVV10", "starting_structure": "a calculated one from the Alexandria database"}, "values": {"mean_charges_e": {"La": 1.43, "Y": 1.64, "Te": -1.59}, "mean_basin_volumes_Å3": {"La": 24.1, "Y": 17.5, "Te": 41.0}}, "ground_state": {"method": "r²SCAN+rVV10", "program": "our DFT code", "energy_above_hull_meV_per_atom": 33, "magnetic_order": "none"}, "run_times": {"this_property": ["Our DFT code, r²SCAN+rVV10 single point with Bader charges (8 atoms, 384 k-points): 9 s on 16 vCPUs (AMD EPYC)."]}}